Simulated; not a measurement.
{"material": "amorphous Ti₀.₅Y₀.₅O₁.₀₇N₀.₄₆ on Ge", "family": "amorphous insulators on silicon, germanium and other cubic channels", "design": {"channel": "Ge", "host": "Y", "guest": "Ti", "share": 0.5, "nitrogen": 0.3}, "what": "one periodic stack of amorphous Ti₀.₅Y₀.₅O₁.₀₇N₀.₄₆ and Ge(001), with two interfaces", "formula": "Ti26Y26Ge88N28O65", "method": "A stack is periodic, with two abrupt interfaces on Ge(001), and has no native oxide, interlayer, hydrogen or fixed charge. The insulator has just enough extra anions to take the electrons of the faces' cut bonds. The insulator was melted and quenched between the faces by the learned potential PET-MAD, with every mass set to 25 u, under restraints that keep the channel whole, its back bonds free of anions, the anions apart and the film unpolarised. Then r²SCAN relaxed it for up to about eight steps at one k-point, with the channel's inner planes held, and lined up the two sides by the potentials at their atoms. The insulator's edges are medians over 6 cells of the glass alone, which PET-MAD quenched and r²SCAN relaxed. They are from PBE0 with 1/ε∞ of exact exchange, in one snapshot of PET-MAD's zero-point and 300 K vibrations. The channel's edges are HSE06's at r²SCAN's lattice, with the valence edge raised as spin–orbit coupling raises r²SCAN's. The code is our DFT code, but for the channel's lattice and spin–orbit shift and the glass's ε∞, which are VASP's.", "check_against_measurements": {"summary": "This method failed its check, against internal photoemission from one group on 12 channels and photoemission from seven groups on silicon. Between channels, a change in the insulator's conduction edge over the channel's valence edge was 0.68 eV off (root mean square), where 0.5 was allowed and predicting no change gives 0.70. A change of insulator was 0.69 eV off for electrons, against 0.64, and 0.87 for holes, against 0.92. Without silica, both were about twice as far off as predicting no change. Against internal photoemission, the conduction edges of insulators other than silica lay 0.5 eV too low on silicon, on average, and 0.5 eV too high on germanium. Barriers for holes were 0.7 eV too high on average, and Al₂O₃'s and HfO₂'s on silicon 0.9 to 2.3 eV too high. Nine of the alloy channels weren't compared, SiGe among them. The channel's gap, which the barrier for electrons subtracts, is unchecked, as are the density, the permittivity and the bonds.", "properties": {}}, "caveats": ["The potential feels no long-range field, and it sets where the ions near the interface end up, and so the interface's dipole. Melting eight pairs again in r²SCAN moved their mean barriers by up to 0.7 eV, and the standard errors leave that out.", "A stack has a gap if r²SCAN gives it over 0.3 eV at its one k-point. The others are averaged in, and the mean is unsound if they are the majority.", "By our own rule, a cell is partly crystallised if its cations' strongest Bragg peak is over half a perfect crystal's. Glassy ones have 0.15 to 0.4 of it, and some lie between.", "The hybrid's gaps of these glasses can miss those of real films by about 2 eV either way. Silica's is 9.9 eV against a measured 8.9 (Afanas'ev and Stesmans, 2000)."], "this_stack": {"electron_barrier_ev": 1.333, "hole_barrier_ev": 2.058, "r2scan_gap_at_one_k_point_ev": 0.795}, "mean_of_all_stacks": {"electron_barrier_ev": 1.512, "hole_barrier_ev": 1.881, "percent_with_a_gap": 70.0}, "partly_crystallised": false, "strongest_bragg_peak_of_the_cations": 0.258, "mean_atom_of_the_channel_faces": {"bonds_to_insulator_anions": 2.0, "bonds_to_insulator_cations": 0.0, "bonds_along_the_face": 0.0, "share_with_under_four_bonds": 0.0}, "largest_force_left_ev_angstrom": 0.302, "quench_ps": 14.1, "structure_from_learned_potential": {"lattice_angstrom": [[11.361, 0.0, 0.0], [0.0, 11.361, 0.0], [0.0, 0.0, 32.037]], "sites_fractional": [["Ge", 0.998, 0.9774, 0.4374], ["Ge", 0.2553, 0.2885, 0.4467], ["Ge", 0.0352, 0.5364, 0.4379], ["Ge", 0.2437, 0.7386, 0.4408], ["Ge", 0.5359, 0.0284, 0.4429], ["Ge", 0.7534, 0.2187, 0.4528], ["Ge", 0.477, 0.4685, 0.4431], ["Ge", 0.7595, 0.7802, 0.4377], ["Ge", 0.1366, 0.3891, 0.3947], ["Ge", 0.3735, 0.1369, 0.4053], ["Ge", 0.1368, 0.8716, 0.3943], ["Ge", 0.3834, 0.621, 0.3989], ["Ge", 0.6331, 0.3605, 0.4048], ["Ge", 0.8835, 0.1299, 0.4], ["Ge", 0.6237, 0.8881, 0.3941], ["Ge", 0.8716, 0.6272, 0.3994], ["Ge", 0.0054, 0.2564, 0.3555], ["Ge", 0.2593, 0.0082, 0.356], ["Ge", 0.9989, 0.7494, 0.354], ["Ge", 0.259, 0.5087, 0.3518], ["Ge", 0.5019, 0.2498, 0.357], ["Ge", 0.758, 0.0082, 0.3535], ["Ge", 0.5013, 0.7515, 0.3547], ["Ge", 0.7474, 0.4947, 0.3576], ["Ge", 0.125, 0.125, 0.3103], ["Ge", 0.375, 0.375, 0.3103], ["Ge", 0.125, 0.625, 0.3103], ["Ge", 0.375, 0.875, 0.3103], ["Ge", 0.625, 0.125, 0.3103], ["Ge", 0.875, 0.375, 0.3103], ["Ge", 0.625, 0.625, 0.3103], ["Ge", 0.875, 0.875, 0.3103], ["Ge", 0.0, 0.0, 0.266], ["Ge", 0.25, 0.25, 0.266], ["Ge", 0.0, 0.5, 0.266], ["Ge", 0.25, 0.75, 0.266], ["Ge", 0.5, 0.0, 0.266], ["Ge", 0.75, 0.25, 0.266], ["Ge", 0.5, 0.5, 0.266], ["Ge", 0.75, 0.75, 0.266], ["Ge", 0.125, 0.375, 0.2216], ["Ge", 0.375, 0.125, 0.2216], ["Ge", 0.125, 0.875, 0.2216], ["Ge", 0.375, 0.625, 0.2216], ["Ge", 0.625, 0.375, 0.2216], ["Ge", 0.875, 0.125, 0.2216], ["Ge", 0.625, 0.875, 0.2216], ["Ge", 0.875, 0.625, 0.2216], ["Ge", 0.0, 0.25, 0.1773], ["Ge", 0.25, 0.0, 0.1773], ["Ge", 0.0, 0.75, 0.1773], ["Ge", 0.25, 0.5, 0.1773], ["Ge", 0.5, 0.25, 0.1773], ["Ge", 0.75, 0.0, 0.1773], ["Ge", 0.5, 0.75, 0.1773], ["Ge", 0.75, 0.5, 0.1773], ["Ge", 0.125, 0.125, 0.133], ["Ge", 0.375, 0.375, 0.133], ["Ge", 0.125, 0.625, 0.133], ["Ge", 0.375, 0.875, 0.133], ["Ge", 0.625, 0.125, 0.133], ["Ge", 0.875, 0.375, 0.133], ["Ge", 0.625, 0.625, 0.133], ["Ge", 0.875, 0.875, 0.133], ["Ge", 0.0006, 0.9961, 0.0879], ["Ge", 0.2461, 0.2583, 0.0894], ["Ge", 0.9979, 0.4979, 0.0884], ["Ge", 0.2576, 0.7486, 0.0852], ["Ge", 0.4907, 0.0046, 0.0897], ["Ge", 0.7475, 0.2565, 0.087], ["Ge", 0.4937, 0.5053, 0.0863], ["Ge", 0.7495, 0.7498, 0.0863], ["Ge", 0.1246, 0.3802, 0.0432], ["Ge", 0.3686, 0.1344, 0.0466], ["Ge", 0.1365, 0.8813, 0.0428], ["Ge", 0.3726, 0.6195, 0.0344], ["Ge", 0.6226, 0.3883, 0.0419], ["Ge", 0.8644, 0.1156, 0.0454], ["Ge", 0.6078, 0.8747, 0.0462], ["Ge", 0.8787, 0.62, 0.0417], ["Ge", 0.0136, 0.2214, 0.007], ["Ge", 0.2331, 0.0381, 0.9979], ["Ge", 0.0184, 0.7426, 0.0023], ["Ge", 0.2119, 0.5224, 0.9885], ["Ge", 0.5081, 0.242, 0.0035], ["Ge", 0.7053, 0.0197, 0.003], ["Ge", 0.5227, 0.7417, 0.9918], ["Ge", 0.7262, 0.5298, 0.9918], ["N", 0.1397, 0.2354, 0.4828], ["Y", 0.1563, 0.33, 0.591], ["Ti", 0.7045, 0.0484, 0.7643], ["O", 0.4206, 0.3981, 0.6901], ["Ti", 0.1476, 0.0964, 0.5147], ["O", 0.8541, 0.6538, 0.5391], ["N", 0.8926, 0.4193, 0.8871], ["O", 0.2403, 0.6538, 0.7391], ["O", 0.1749, 0.8868, 0.8007], ["O", 0.5905, 0.4383, 0.5613], ["O", 0.6743, 0.4509, 0.8423], ["O", 0.7125, 0.2263, 0.9064], ["O", 0.2947, 0.7307, 0.888], ["Y", 0.8538, 0.3761, 0.6666], ["Ti", 0.8917, 0.7643, 0.8591], ["N", 0.2048, 0.567, 0.5564], ["Y", 0.1469, 0.2878, 0.9244], ["O", 0.0986, 0.0214, 0.7115], ["Y", 0.99, 0.5799, 0.5744], ["Y", 0.1666, 0.5881, 0.8858], ["O", 0.1666, 0.9758, 0.8889], ["O", 0.5857, 0.0623, 0.72], ["Y", 0.5502, 0.8463, 0.7188], ["O", 0.4883, 0.787, 0.9409], ["O", 0.0458, 0.9623, 0.6333], ["O", 0.0568, 0.1653, 0.5549], ["O", 0.326, 0.0031, 0.9548], ["N", 0.0537, 0.5081, 0.7173], ["Ti", 0.4875, 0.0268, 0.8264], ["O", 0.4108, 0.5617, 0.6058], ["Ti", 0.1767, 0.5426, 0.7779], ["O", 0.9951, 0.4557, 0.4821], ["N", 0.1782, 0.7299, 0.6511], ["N", 0.1095, 0.1233, 0.9739], ["N", 0.7844, 0.7598, 0.813], ["O", 0.4962, 0.733, 0.5397], ["O", 0.2698, 0.1878, 0.888], ["Ti", 0.1731, 0.0882, 0.6653], ["Y", 0.6905, 0.0365, 0.8885], ["Y", 0.7996, 0.6951, 0.7476], ["O", 0.5873, 0.6831, 0.7654], ["Ti", 0.2532, 0.5962, 0.6136], ["O", 0.7856, 0.9875, 0.5513], ["Y", 0.9286, 0.0954, 0.6043], ["N", 0.9072, 0.3061, 0.7977], ["N", 0.3703, 0.924, 0.8555], ["Y", 0.4979, 0.3861, 0.6277], ["N", 0.9072, 0.5646, 0.6405], ["O", 0.5565, 0.8975, 0.6528], ["O", 0.3422, 0.8861, 0.7198], ["O", 0.515, 0.9549, 0.5682], ["N", 0.7863, 0.4811, 0.7445], ["Ti", 0.4467, 0.7904, 0.8849], ["Y", 0.2205, 0.3722, 0.7001], ["Y", 0.6591, 0.6296, 0.5315], ["O", 0.6866, 0.6876, 0.6893], ["N", 0.2597, 0.4081, 0.7679], ["O", 0.5604, 0.9112, 0.7852], ["O", 0.599, 0.1631, 0.5537], ["O", 0.7152, 0.7788, 0.4904], ["O", 0.1317, 0.3698, 0.8613], ["Ti", 0.9425, 0.4361, 0.7555], ["Ti", 0.8586, 0.2812, 0.9183], ["N", 0.2928, 0.797, 0.49], ["O", 0.8247, 0.0353, 0.6558], ["O", 0.9524, 0.1637, 0.9009], ["Y", 0.4927, 0.7649, 0.6116], ["Ti", 0.7394, 0.6096, 0.6433], ["O", 0.7174, 0.9485, 0.953], ["O", 0.1247, 0.1657, 0.7859], ["N", 0.8087, 0.6702, 0.899], ["N", 0.0123, 0.5188, 0.803], ["Y", 0.9237, 0.9383, 0.701], ["O", 0.292, 0.0511, 0.5314], ["O", 0.6834, 0.2259, 0.7586], ["O", 0.0432, 0.9831, 0.4916], ["N", 0.0636, 0.7876, 0.5646], ["O", 0.8914, 0.8654, 0.4524], ["O", 0.6748, 0.6833, 0.9784], ["Y", 0.448, 0.5209, 0.8152], ["Y", 0.4857, 0.2366, 0.7374], ["Y", 0.2432, 0.0181, 0.7606], ["Y", 0.2721, 0.2701, 0.8223], ["O", 0.6132, 0.1351, 0.9849], ["O", 0.4368, 0.6918, 0.6827], ["Ti", 0.1978, 0.7261, 0.536], ["O", 0.6746, 0.07, 0.8197], ["Y", 0.5241, 0.2925, 0.8985], ["O", 0.2744, 0.1761, 0.6981], ["Y", 0.8936, 0.8396, 0.5236], ["N", 0.3617, 0.3859, 0.4717], ["O", 0.6638, 0.6801, 0.599], ["N", 0.2964, 0.8024, 0.5757], ["N", 0.0549, 0.7533, 0.8653], ["N", 0.3991, 0.127, 0.7909], ["Ti", 0.7931, 0.7973, 0.94], ["O", 0.8728, 0.0654, 0.7566], ["O", 0.597, 0.8748, 0.8659], ["O", 0.5136, 0.1955, 0.6359], ["N", 0.2216, 0.4599, 0.9384], ["N", 0.6728, 0.4644, 0.6557], ["Y", 0.4015, 0.473, 0.5364], ["O", 0.2664, 0.0112, 0.6254], ["Ti", 0.6982, 0.3768, 0.7839], ["O", 0.9714, 0.288, 0.7188], ["O", 0.5062, 0.9505, 0.4905], ["O", 0.4142, 0.3756, 0.8527], ["Ti", 0.99, 0.3151, 0.5085], ["O", 0.9469, 0.3117, 0.9667], ["Y", 0.0102, 0.9845, 0.9233], ["O", 0.2591, 0.5866, 0.8246], ["Ti", 0.6223, 0.7796, 0.8165], ["O", 0.8508, 0.9022, 0.8904], ["Ti", 0.9856, 0.3942, 0.839], ["O", 0.9875, 0.3877, 0.5608], ["O", 0.0898, 0.2081, 0.6396], ["Ti", 0.1601, 0.8569, 0.6105], ["N", 0.1695, 0.4769, 0.6381], ["O", 0.3472, 0.3128, 0.5778], ["Ti", 0.1948, 0.8485, 0.8538], ["Ti", 0.9775, 0.1885, 0.765], ["O", 0.7469, 0.894, 0.733], ["N", 0.834, 0.2704, 0.499], ["Ti", 0.2924, 0.747, 0.6994], ["O", 0.8181, 0.2561, 0.6145], ["Ti", 0.7583, 0.5144, 0.8882], ["O", 0.1167, 0.648, 0.9737], ["Y", 0.7242, 0.3061, 0.5582], ["N", 0.5499, 0.4129, 0.7669], ["N", 0.6591, 0.0981, 0.4712], ["Y", 0.5607, 0.5391, 0.7133], ["Y", 0.638, 0.0612, 0.6545], ["Ti", 0.406, 0.8592, 0.5271], ["O", 0.7045, 0.4628, 0.9404], ["O", 0.5369, 0.5414, 0.487], ["Ti", 0.6344, 0.0244, 0.5304], ["N", 0.4959, 0.1027, 0.8812], ["O", 0.1236, 0.6493, 0.4632], ["O", 0.446, 0.2991, 0.9586], ["N", 0.9327, 0.825, 0.9644], ["Y", 0.4031, 0.1138, 0.5859], ["Ti", 0.0355, 0.6213, 0.6775], ["O", 0.9546, 0.7429, 0.7054], ["O", 0.5146, 0.6775, 0.849], ["Ti", 0.3381, 0.046, 0.8991]]}, "structure_after_r2scan": {"lattice_angstrom": [[11.361, 0.0, 0.0], [0.0, 11.361, 0.0], [0.0, 0.0, 32.037]], "sites_fractional": [["Ge", 0.9929, 0.9716, 0.4393], ["Ge", 0.2472, 0.2887, 0.4506], ["Ge", 0.0253, 0.5313, 0.4367], ["Ge", 0.2352, 0.7302, 0.4423], ["Ge", 0.5262, 0.0221, 0.4432], ["Ge", 0.7422, 0.2134, 0.4555], ["Ge", 0.4732, 0.4627, 0.4447], ["Ge", 0.761, 0.7717, 0.4365], ["Ge", 0.1324, 0.3842, 0.3959], ["Ge", 0.3638, 0.1334, 0.4077], ["Ge", 0.1333, 0.8686, 0.3961], ["Ge", 0.3799, 0.6172, 0.4009], ["Ge", 0.6268, 0.3567, 0.4056], ["Ge", 0.8774, 0.1257, 0.4029], ["Ge", 0.6221, 0.885, 0.3953], ["Ge", 0.8692, 0.6243, 0.397], ["Ge", 0.0006, 0.2518, 0.3561], ["Ge", 0.2555, 0.0047, 0.3561], ["Ge", 0.9984, 0.7487, 0.3535], ["Ge", 0.2561, 0.5054, 0.3525], ["Ge", 0.4967, 0.2449, 0.3575], ["Ge", 0.7559, 0.0053, 0.3539], ["Ge", 0.4981, 0.7487, 0.3551], ["Ge", 0.7431, 0.4904, 0.3567], ["Ge", 0.125, 0.125, 0.3103], ["Ge", 0.375, 0.375, 0.3103], ["Ge", 0.125, 0.625, 0.3103], ["Ge", 0.375, 0.875, 0.3103], ["Ge", 0.625, 0.125, 0.3103], ["Ge", 0.875, 0.375, 0.3103], ["Ge", 0.625, 0.625, 0.3103], ["Ge", 0.875, 0.875, 0.3103], ["Ge", 0.0, 0.0, 0.266], ["Ge", 0.25, 0.25, 0.266], ["Ge", 0.0, 0.5, 0.266], ["Ge", 0.25, 0.75, 0.266], ["Ge", 0.5, 0.0, 0.266], ["Ge", 0.75, 0.25, 0.266], ["Ge", 0.5, 0.5, 0.266], ["Ge", 0.75, 0.75, 0.266], ["Ge", 0.125, 0.375, 0.2216], ["Ge", 0.375, 0.125, 0.2216], ["Ge", 0.125, 0.875, 0.2216], ["Ge", 0.375, 0.625, 0.2216], ["Ge", 0.625, 0.375, 0.2216], ["Ge", 0.875, 0.125, 0.2216], ["Ge", 0.625, 0.875, 0.2216], ["Ge", 0.875, 0.625, 0.2216], ["Ge", 0.0, 0.25, 0.1773], ["Ge", 0.25, 0.0, 0.1773], ["Ge", 0.0, 0.75, 0.1773], ["Ge", 0.25, 0.5, 0.1773], ["Ge", 0.5, 0.25, 0.1773], ["Ge", 0.75, 0.0, 0.1773], ["Ge", 0.5, 0.75, 0.1773], ["Ge", 0.75, 0.5, 0.1773], ["Ge", 0.125, 0.125, 0.133], ["Ge", 0.375, 0.375, 0.133], ["Ge", 0.125, 0.625, 0.133], ["Ge", 0.375, 0.875, 0.133], ["Ge", 0.625, 0.125, 0.133], ["Ge", 0.875, 0.375, 0.133], ["Ge", 0.625, 0.625, 0.133], ["Ge", 0.875, 0.875, 0.133], ["Ge", 0.9981, 0.9986, 0.0881], ["Ge", 0.2442, 0.2591, 0.09], ["Ge", 0.9982, 0.4966, 0.0878], ["Ge", 0.2563, 0.7514, 0.0864], ["Ge", 0.4941, 0.0009, 0.0907], ["Ge", 0.7475, 0.2561, 0.0864], ["Ge", 0.4945, 0.5051, 0.0868], ["Ge", 0.7489, 0.749, 0.0869], ["Ge", 0.1272, 0.381, 0.0416], ["Ge", 0.3638, 0.1256, 0.0501], ["Ge", 0.1329, 0.8819, 0.044], ["Ge", 0.3743, 0.6259, 0.0366], ["Ge", 0.6185, 0.3857, 0.0409], ["Ge", 0.8652, 0.1175, 0.0435], ["Ge", 0.6138, 0.8773, 0.0457], ["Ge", 0.8746, 0.619, 0.042], ["Ge", 0.0174, 0.2202, 0.0056], ["Ge", 0.2336, 0.0333, 0.9987], ["Ge", 0.0133, 0.7436, 0.0051], ["Ge", 0.2192, 0.5342, 0.9904], ["Ge", 0.4946, 0.2366, 0.0069], ["Ge", 0.7022, 0.0237, 0.001], ["Ge", 0.5244, 0.7456, 0.9934], ["Ge", 0.7231, 0.5294, 0.9917], ["N", 0.1307, 0.2458, 0.4892], ["Y", 0.1642, 0.3344, 0.5885], ["Ti", 0.7262, 0.0623, 0.7613], ["O", 0.4099, 0.3986, 0.6901], ["Ti", 0.1356, 0.1, 0.5191], ["O", 0.8523, 0.6415, 0.5469], ["N", 0.8938, 0.407, 0.886], ["O", 0.3111, 0.6335, 0.7435], ["O", 0.1874, 0.8738, 0.8012], ["O", 0.5977, 0.4263, 0.5646], ["O", 0.6874, 0.4594, 0.8376], ["O", 0.706, 0.2311, 0.9097], ["O", 0.305, 0.7282, 0.8861], ["Y", 0.8257, 0.3759, 0.6806], ["Ti", 0.902, 0.754, 0.8602], ["N", 0.2015, 0.5538, 0.5586], ["Y", 0.2116, 0.2922, 0.9347], ["O", 0.1132, 0.0247, 0.7161], ["Y", 0.9858, 0.5703, 0.5834], ["Y", 0.1792, 0.5834, 0.8829], ["O", 0.1793, 0.9827, 0.8882], ["O", 0.5991, 0.0653, 0.7201], ["Y", 0.5621, 0.8586, 0.7188], ["O", 0.4867, 0.791, 0.9431], ["O", 0.0665, 0.9649, 0.6389], ["O", 0.0451, 0.1603, 0.5606], ["O", 0.3312, 0.9974, 0.9573], ["N", 0.0876, 0.5232, 0.7251], ["Ti", 0.5019, 0.0221, 0.8261], ["O", 0.4068, 0.553, 0.6076], ["Ti", 0.2103, 0.5295, 0.778], ["O", 0.9712, 0.4536, 0.4802], ["N", 0.18, 0.7223, 0.6567], ["N", 0.1176, 0.1256, 0.9735], ["N", 0.7964, 0.7538, 0.8142], ["O", 0.4947, 0.7122, 0.541], ["O", 0.3101, 0.1889, 0.8913], ["Ti", 0.2025, 0.0765, 0.6706], ["Y", 0.7134, 0.0386, 0.8858], ["Y", 0.8, 0.6884, 0.7488], ["O", 0.5965, 0.6762, 0.7686], ["Ti", 0.2527, 0.5927, 0.6158], ["O", 0.7567, 0.9478, 0.5448], ["Y", 0.9621, 0.1208, 0.6212], ["N", 0.9364, 0.2994, 0.7991], ["N", 0.3821, 0.9198, 0.8566], ["Y", 0.4967, 0.3831, 0.6299], ["N", 0.8985, 0.5532, 0.6496], ["O", 0.5731, 0.9098, 0.6514], ["O", 0.3486, 0.8843, 0.7215], ["O", 0.4945, 0.9411, 0.5668], ["N", 0.8176, 0.4788, 0.7476], ["Ti", 0.4585, 0.7888, 0.8858], ["Y", 0.2119, 0.3608, 0.6986], ["Y", 0.6624, 0.6111, 0.535], ["O", 0.6803, 0.6934, 0.6924], ["N", 0.2684, 0.3865, 0.7668], ["O", 0.5519, 0.8975, 0.788], ["O", 0.6091, 0.1402, 0.5649], ["O", 0.7237, 0.7417, 0.4884], ["O", 0.1474, 0.3483, 0.8713], ["Ti", 0.9744, 0.4373, 0.7607], ["Ti", 0.8581, 0.2691, 0.9174], ["N", 0.282, 0.7838, 0.4928], ["O", 0.8425, 0.0274, 0.6604], ["O", 0.9137, 0.1284, 0.8994], ["Y", 0.4986, 0.774, 0.6131], ["Ti", 0.7327, 0.608, 0.648], ["O", 0.7192, 0.9509, 0.952], ["O", 0.1446, 0.1562, 0.7918], ["N", 0.8197, 0.662, 0.9015], ["N", 0.0461, 0.5076, 0.8107], ["Y", 0.9393, 0.9324, 0.7062], ["O", 0.2773, 0.0688, 0.5386], ["O", 0.715, 0.2354, 0.7505], ["O", 0.0419, 0.9826, 0.4928], ["N", 0.0608, 0.7765, 0.5708], ["O", 0.8875, 0.8596, 0.4546], ["O", 0.6702, 0.6801, 0.9792], ["Y", 0.4836, 0.5146, 0.819], ["Y", 0.4827, 0.235, 0.7331], ["Y", 0.2598, 0.0135, 0.7652], ["Y", 0.2891, 0.2688, 0.8251], ["O", 0.6026, 0.1368, 0.9854], ["O", 0.4411, 0.7067, 0.678], ["Ti", 0.1913, 0.7144, 0.5395], ["O", 0.6833, 0.0698, 0.8158], ["Y", 0.5145, 0.2705, 0.9039], ["O", 0.3009, 0.1627, 0.7043], ["Y", 0.8884, 0.8204, 0.5252], ["N", 0.3561, 0.3852, 0.4741], ["O", 0.6598, 0.6729, 0.6021], ["N", 0.2938, 0.7866, 0.5783], ["N", 0.0661, 0.756, 0.869], ["N", 0.4153, 0.126, 0.7929], ["Ti", 0.7976, 0.7974, 0.9393], ["O", 0.8948, 0.0701, 0.7568], ["O", 0.6131, 0.8707, 0.8675], ["O", 0.5124, 0.1959, 0.6428], ["N", 0.2434, 0.4808, 0.9398], ["N", 0.6594, 0.4677, 0.6627], ["Y", 0.4049, 0.4708, 0.5386], ["O", 0.2887, 0.994, 0.6312], ["Ti", 0.7111, 0.3799, 0.781], ["O", 0.0074, 0.297, 0.7207], ["O", 0.4992, 0.9311, 0.489], ["O", 0.4402, 0.3643, 0.8538], ["Ti", 0.9773, 0.3196, 0.5094], ["O", 0.9405, 0.2998, 0.966], ["Y", 0.0178, 0.9755, 0.9208], ["O", 0.2885, 0.5582, 0.8276], ["Ti", 0.6317, 0.7761, 0.8183], ["O", 0.8567, 0.889, 0.8912], ["Ti", 0.0085, 0.3796, 0.8438], ["O", 0.9769, 0.3826, 0.563], ["O", 0.1323, 0.2094, 0.6439], ["Ti", 0.1625, 0.8469, 0.6145], ["N", 0.1573, 0.4767, 0.6387], ["O", 0.3539, 0.3096, 0.5801], ["Ti", 0.2073, 0.8489, 0.8551], ["Ti", 0.0067, 0.1869, 0.7654], ["O", 0.7561, 0.9007, 0.7371], ["N", 0.824, 0.2602, 0.5024], ["Ti", 0.3029, 0.7424, 0.7032], ["O", 0.8073, 0.2469, 0.6261], ["Ti", 0.7658, 0.5091, 0.8876], ["O", 0.1145, 0.6501, 0.9784], ["Y", 0.7286, 0.2907, 0.5646], ["N", 0.5621, 0.4109, 0.7639], ["N", 0.6384, 0.1, 0.4746], ["Y", 0.5316, 0.55, 0.7146], ["Y", 0.6584, 0.0735, 0.6532], ["Ti", 0.4077, 0.8364, 0.5269], ["O", 0.7065, 0.465, 0.9407], ["O", 0.5392, 0.5272, 0.4893], ["Ti", 0.6207, 0.0118, 0.5302], ["N", 0.5148, 0.0856, 0.8843], ["O", 0.1129, 0.6414, 0.4631], ["O", 0.411, 0.2808, 0.9631], ["N", 0.9329, 0.8285, 0.9664], ["Y", 0.4059, 0.1081, 0.5909], ["Ti", 0.0407, 0.6156, 0.6818], ["O", 0.9592, 0.7378, 0.709], ["O", 0.5315, 0.6739, 0.853], ["Ti", 0.3562, 0.036, 0.9009]]}, "definitions": "The barrier for holes is the channel's valence edge less the insulator's, and that for electrons is the insulator's conduction edge less the channel's. By our own rule, the glass's valence edge passes over one filled level for every 20 anions, which in oxides usually puts it 0.2 to 0.7 eV under the highest, and with nitrogen can put it further. Its conduction edge passes over up to as many empty levels that are spread over fewer than ten atoms.", "run_times": ["r²SCAN and HSE06 on the channel's crystal in our DFT code (8 atoms): 44 s on 16 vCPUs (Intel Xeon).", "melt, quench and vibrations of the glass with PET-MAD, 6 runs (106 atoms): 1,132 to 1,298 s each on 4 vCPUs (Intel Xeon).", "r²SCAN relaxation of the glass in our DFT code, 6 runs (106 atoms): 189 to 820 s each on 16 vCPUs (AMD EPYC, Intel Xeon).", "levels of the glass in our DFT code, once with HSE06 and twice with dielectric-dependent PBE0, 6 runs (106 atoms): 307 to 588 s each on 16 vCPUs (AMD EPYC, Intel Xeon).", "melt and quench of the insulator on the channel with PET-MAD, 10 runs (233 atoms): 724 to 2,183 s each on 16 vCPUs (AMD EPYC, Intel Xeon).", "r²SCAN relaxation of the stack in our DFT code, 10 runs (233 atoms): 303 to 699 s each on 16 vCPUs (AMD EPYC, Intel Xeon)."]}